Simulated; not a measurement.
{"formula": "MnPt9Zn2", "space_group": "P4/mmm", "property": "magnetic moments under pressure", "method": {"name": "r²SCAN, from cells of slightly less and more volume with the shape and atoms relaxed, at 0 K", "program": "dft", "known_error": "In our tests of r²SCAN on three strongly magnetic metals, the net moment's fall with pressure was within 12% of the measured one in two of them, but three times too small in YFe₂, and in 29 crystals whose d ln m/d ln V was 1 or more, another meta-GGA found no magnetic order in half, and typically differed by a factor of two in the rest."}, "notes": ["The values leave out spin–orbit coupling.", "The remaining notes are on the crystal's structure and ground state.", "r²SCAN can give a metal moments that are too large, or that the real one lacks, and can choose the wrong order."], "caution": "The crystal's structure or ground state is in some doubt; see the notes after the results.", "values": {"log_moment_slope_with_log_volume": 0.48, "hydrostatic_bulk_modulus_GPa": 232}, "structure": {"cell": {"a": 3.903, "c": 11.671}, "sites": [["Mn", "1a", 0, 0, 0], ["Pt", "1c", 0.5, 0.5, 0], ["Pt", "2e", 0, 0.5, 0.5], ["Pt", "2h", 0.5, 0.5, 0.3334], ["Pt", "4i", 0, 0.5, 0.1672], ["Zn", "2g", 0, 0, 0.335]], "relaxed_in": "r²SCAN", "starting_structure": "a calculated one from the Alexandria database"}, "ground_state": {"method": "r²SCAN", "program": "dft", "energy_above_hull_meV_per_atom": 0, "magnetic_order": "ferromagnetic", "kind_of_order_is_decided_in_this_method": false}, "notes_on_the_results": {"notes": ["With 2% less and more volume (steps of 0.02 in ln V), and the shape and atoms relaxed, in the same magnetic order, the pressure changes by +4.89 and −4.40 GPa, which is a bulk modulus of 232 GPa. Each 1% of volume changes a by 0.33% and c by 0.33%.", "The integral of the spin density's size, which is 0.43 μB per atom, changes by −0.97% when squeezed and by +0.94% when stretched, so d ln m/d ln V is 0.48. The net moment changes by −0.040 and +0.044 μB per formula unit.", "The remaining notes are on the crystal's structure and ground state.", "The magnetic order is undecided, since the lowest states are too close to rank with confidence."]}, "run_times": {"this_property": ["r²SCAN relaxation in a fixed cell, 7 runs (12 atoms, 486 k-points, spin-polarised): from 11 s (1 step) to 31 s (3 steps) on 16 vCPUs, summing to 2.2 min."]}}